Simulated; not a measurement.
{"formula": "PtS2", "space_group": "Pbca", "property": "spin–orbit splittings at the band edges", "method": {"name": "r²SCAN with spin–orbit coupling", "program": "dft", "known_error": "In our tests on 11 semiconductors with no atom heavier than tellurium, r²SCAN's split-off energies were typically 5% under the measured ones (in Carrier and Wei, arXiv:cond-mat/0403409), while its gaps are usually too narrow, and its spin splittings have had only one test against measurement (Sakano et al., arXiv:1205.3005)."}, "notes": ["The bands, and so the gap, were made self-consistent with spin–orbit coupling, with no atom moved.", "The crystal has an inversion, which with time reversal keeps every level twofold, so no band's spins are split.", "Coordinates of k are in the reciprocal axes of the conventional cell.", "The remaining notes are on the crystal's structure and ground state.", "The gap in r²SCAN+rVV10 is typically 20 to 30% too narrow, by our tests."], "values": {"r²SCAN_gap_without_the_coupling_eV": 1.2, "r²SCAN_gap_with_the_coupling_eV": 1.14, "valence_top_at": "Γ", "conduction_bottom_at": "near k = (0.3, 0.43, 0)", "valence_spin_splitting_meV": 0, "valence_spin_splitting_coefficient_α_eV_Å": 0, "conduction_spin_splitting_meV": 0, "conduction_spin_splitting_coefficient_α_eV_Å": 0}, "measured": ["Measured on PtS2 (P-3m1): band gap 0.95 eV.", "Measured on PtS2 (P-3m1): band gap 0.7 eV (powder, quoted from Hulliger)."], "structure": {"cell": {"a": 5.435, "b": 5.52, "c": 7.985}, "sites": [["Pt", "4a", 0, 0, 0], ["S", "8c", 0.1072, 0.113, 0.4206]], "relaxed_in": "r²SCAN+rVV10", "starting_structure": "a calculated one from the Alexandria database"}, "ground_state": {"method": "r²SCAN+rVV10", "program": "dft", "energy_above_hull_meV_per_atom": 76, "magnetic_order": "none"}, "notes_on_the_results": {"notes": ["Without the coupling, neither edge is a threefold level that lies clear of the other bands, so no split-off energy is given.", "The remaining notes are on the crystal's structure and ground state.", "The crystal lies 76 meV per atom above another structure of this formula, a measured one (COD 1541044) in space group P-3m1."]}, "run_times": {"this_property": ["r²SCAN single point, 2 runs (12 atoms): 6 s (36 k-points) and 12 s (150 k-points) on 4 vCPUs (AMD EPYC).", "r²SCAN single point with band energies, 3 runs (12 atoms, 36 k-points): from 7 s (bands at 11 k-points) to 15 s (bands at 71 k-points) on 4 vCPUs (AMD EPYC), summing to 29 s.", "r²SCAN+SOC single point with band energies (12 atoms, 36 k-points, with a search for the band edges over many further k-points): 10 s on 16 vCPUs (AMD EPYC).", "Together these used 5.8 vCPU-minutes."]}}